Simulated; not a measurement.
{"formula": "K2CuIn3Se6", "space_group": "C2/c", "property": "relaxed structure and ground state", "method": {"name": "r²SCAN+D4", "program": "dft", "in_general": "The crystal is relaxed with density functional theory in a plane-wave PAW code, using r²SCAN+D4, with spin. That is r²SCAN, a meta-GGA functional, with the D4 correction for dispersion forces. DFT starts from a learned potential's guess (PET-MAD or PET-OMat) where that lies near the starting structure, and from the starting structure too where the guess goes far. A few collinear magnetic orders are tried wherever a moment survives, and the relaxation keeps the starting symmetry unless such an order lowers it. All this is at 0 K, for perfectly ordered crystals, without zero-point energy, spin–orbit coupling or a Hubbard U. D4 adds an attraction between pairs of atoms, whose strength goes by their elements, their numbers of neighbours and their estimated charges, and a term for triples. For many elements the pairs' strength can change abruptly with the number of neighbours, which put steps of up to 40 meV per atom in the energies of their measured crystals as we scaled the cells. Such steps turned up with Be, Na, Mg, K, Ca, Cr, Mn, Fe, Co, Ni, Rb, Sr, Tc, Ru, Pd, In, Sn, Cs, Ba, Eu, Re, Os, Tl and Pb, though seldom with some of them. Smaller ones, of up to about 7 meV per atom, also turned up with some of the other elements, most often Mo and W."}, "notes": ["The dispersion term of r²SCAN+D4 can change abruptly with an atom's number of neighbours. As we scaled measured crystals' cells, this put steps of up to 12 meV per atom in the energies of some with K, and of up to 8 meV per atom in the energies of some with In. We didn't check this crystal or its elements' references for such a step. One could make its cell and energy wrong."], "values": {"volume_Å3_per_atom": 29.05, "density_g_per_cm3": 4.57, "formation_energy_eV_per_atom": -0.913, "band_gap_eV": 1.14, "least_direct_gap_eV": 1.14, "magnetic_order": "none"}, "structure": {"cell": {"a": 11.498, "b": 11.507, "c": 21.28, "beta": 97.86}, "sites": [["K", "8f", 0.0692, 0.1744, 0.0836], ["K", "8f", 0.1531, 0.4516, 0.4164], ["Cu", "8f", 0.25, 0.1869, 0.75], ["In", "4e", 0, 0.0612, 0.25], ["In", "4e", 0, 0.5648, 0.25], ["In", "8f", 0.0345, 0.187, 0.8856], ["In", "8f", 0.2157, 0.4368, 0.6142], ["Se", "8f", 0.062, 0.3211, 0.5387], ["Se", "8f", 0.1041, 0.4224, 0.1797], ["Se", "8f", 0.1242, 0.0597, 0.6801], ["Se", "8f", 0.1395, 0.2038, 0.3203], ["Se", "8f", 0.1597, 0.3143, 0.8198], ["Se", "8f", 0.1691, 0.0529, 0.9614]], "relaxed_in": "r²SCAN+D4", "starting_structure": "a measured one from the Crystallography Open Database", "before_relaxation": {"space_group": "C2/c", "cell": {"a": 11.445, "b": 11.495, "c": 21.263, "beta": 97.68}, "sites": [["K", "8f", 0.0791, 0.1844, 0.0826], ["K", "8f", 0.1632, 0.4406, 0.4174], ["Cu", "8f", 0.2488, 0.1874, 0.75], ["In", "4e", 0, 0.061, 0.25], ["In", "4e", 0, 0.5635, 0.25], ["In", "8f", 0.0342, 0.1876, 0.8851], ["In", "8f", 0.2164, 0.4371, 0.6147], ["Se", "8f", 0.0756, 0.309, 0.5404], ["Se", "8f", 0.1019, 0.4243, 0.1793], ["Se", "8f", 0.1211, 0.058, 0.6795], ["Se", "8f", 0.137, 0.2011, 0.3208], ["Se", "8f", 0.1568, 0.3178, 0.8204], ["Se", "8f", 0.1812, 0.0665, 0.9599]]}}, "measured": ["Measured at an unlisted temperature: a = 11.445 Å, b = 11.495 Å, c = 21.263 Å and β = 97.68° (Ma et al., Inorganic Chemistry, 2003; COD 4313155). The relaxed volume is 0.6% larger. In the measured cell, the relaxed fractional coordinates put every atom within 0.22 Å of its measured place."], "notes_on_the_results": {"notes": ["Relaxed K₂CuIn₃Se₆: space group C2/c, 48 atoms in the primitive cell, 29.05 Å³ per atom, 4.57 g/cm³", "Neighbours: K1 and K2 have 7 Se at 3.29 to 3.81 Å [1 more Se at 4.54 Å]. Cu has 4 Se (2 at 2.42 and 2 at 2.44 Å) [CuSe₄ tetrahedron, angles 105 to 118°]. In1, In2, In3 and In4 have 4 Se at 2.59 to 2.62 Å [InSe₄ tetrahedron, angles 102 to 116°]. Se1 and Se6 have 2 In at 2.59 Å (104° apart) and 3 K (2 at 3.29 to 3.30 and 1 at 3.81 Å). Se2, Se3, Se4 and Se5 have 1 Cu at 2.42 to 2.44 Å, 2 In at 2.59 to 2.62 Å and 2 K at 3.37 to 3.50 Å. The shortest K–In distance is 3.95 Å.", "Formation energy: −0.913 eV per atom, from bcc K (space group Im-3m), fcc Cu (space group Fm-3m), fcc In (space group Fm-3m, not its usual form) and trigonal Se (space group P3_121).", "Magnetism: no moments survive from a start with parallel spins.", "Band gap (r²SCAN+D4): 1.14 eV, direct, at Γ."]}, "run_times": {"this_calculation": ["The learned potential PET-MAD, first guess at the structure, which DFT may not use (48 atoms): 8 s on 4 vCPUs (AMD EPYC).", "r²SCAN+D4 single point, 2 runs (48 atoms): 70 s (32 k-points) and 84 s (9 k-points, spin-polarised) on 16 vCPUs (Intel Xeon).", "r²SCAN+D4 relaxation (48 atoms, 9 k-points, 7 steps): 38 s on 16 vCPUs (AMD EPYC).", "r²SCAN+D4 single point with band energies, 2 runs (48 atoms, 9 k-points): 34 s (bands at 5 k-points) and 75 s (bands at 40 k-points) on 16 vCPUs (Intel Xeon).", "Together these used 81 vCPU-minutes."]}}